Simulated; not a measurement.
{"formula": "Ca2Au7", "space_group": "Cmcm", "property": "relaxed structure and formation energy", "method": {"name": "r²SCAN", "program": "dft", "known_error": "On alloys and other crystals with few anions or none in our tests, it missed measured formation enthalpies by 0.05 eV per atom and volumes by 1.5% on average. Its competing phases and elements may have used any of our builds. Put on one zero, their energies agreed within 0.13 meV per atom in nine of ten, but about one magnetic run in fifty ended in another state."}, "notes": ["A learned potential took the relaxation's first steps, and DFT finished it. No distortion of lower symmetry was looked for, except any that an order of spins or orbitals brings, so the crystal may be unstable against one.", "The values with spin–orbit coupling rest on a further run, with no atom moved. All the others leave it out.", "The hull is built from a list of measured and predicted phases of these elements, in the same method. Most of those were relaxed by a learned potential and then loosely by DFT, which in a few left the potential's cell as it was.", "In our tests the cohesive energies of 22 transition metals missed by 0.4 eV per atom on average, and a compound carries its elements' errors in proportion.", "The states at the Fermi level are averaged over about 0.1 eV.", "A label such as Au1 counts that element's sites, in the structure's order.", "The formation energy is relative to fcc Ca and fcc Au.", "Our list of phases has no other structure of this formula, so none was compared."], "structure": {"cell": {"a": 9.384, "b": 5.513, "c": 14}, "sites": [["Ca", "8f", 0, 0.1852, 0.1136], ["Au", "4c", 0, 0.6728, 0.25], ["Au", "8g", 0.248, 0.9276, 0.25], ["Au", "16h", 0.1589, 0.3175, 0.573]], "relaxed_in": "r²SCAN", "before_relaxation": {"source": "a calculated one from the Open Quantum Materials Database", "space_group": "Cmcm", "cell": {"a": 9.436, "b": 5.549, "c": 14.113}, "sites": [["Ca", "8f", 0, 0.1834, 0.114], ["Au", "4c", 0, 0.6699, 0.25], ["Au", "8g", 0.2479, 0.9247, 0.25], ["Au", "16h", 0.1587, 0.3187, 0.573]]}}, "values": {"formation_energy_eV_per_atom": -0.571, "energy_above_hull_meV_per_atom": 0, "cohesive_energy_eV_per_atom": 3.7, "band_gap_eV": 0.0, "states_at_fermi_level_per_eV_per_atom": 0.3, "unenhanced_sommerfeld_coefficient_mJ_per_K2_per_mol_of_atoms": 0.71, "density_g_per_cm3": 13.38, "volume_Å3_per_atom": 20.12, "magnetic_order": "none", "formation_energy_with_spin_orbit_eV_per_atom": -0.575, "band_gap_with_spin_orbit_eV": 0.0, "states_at_fermi_level_with_spin_orbit_per_eV_per_atom": 0.31, "dimensions_of_bonding": 3, "is_polar": false, "nearest_neighbours_Å": {"Au–Au": 2.72, "Ca–Au": 3.09}, "neighbours": {"Ca": "14 Au at 3.09 to 3.41 Å and 2 Ca at 3.78 and 3.82 Å", "Au1": "8 Au (4 at 2.72 and 4 at 2.89 Å) and 4 Ca (2 at 3.30 and 2 at 3.41 Å) [icosahedron]", "Au2": "8 Au at 2.72 to 2.98 Å and 4 Ca (2 at 3.32 and 2 at 3.33 Å) [icosahedron]", "Au3": "8 Au at 2.77 to 3.24 Å and 4 Ca at 3.09 to 3.25 Å"}, "lowest_mixture_of_other_formulas": [{"formula": "CaAu5", "space_group": "F-43m", "share_of_atoms": 0.667, "formation_energy_eV_per_atom": -0.442, "structure_is_from": "the Materials Project"}, {"formula": "CaAu2", "space_group": "Imma", "share_of_atoms": 0.333, "formation_energy_eV_per_atom": -0.763, "structure_is_from": "the Materials Project"}], "energy_above_that_mixture_meV_per_atom": -22}, "notes_on_the_results": {"notes": ["The relaxed crystal is itself among the listed phases, one built by analogy with a form of Ca₂Ag₇.", "No lower state came from starting with parallel spins."]}, "run_times": {"relaxation_and_ground_state": ["The learned potential PET-MAD, first guess at the structure, which DFT may not use (18 atoms): 15 s on 4 vCPUs (AMD EPYC).", "r²SCAN single point, 2 runs (18 atoms): 37 s (96 k-points, light settings) and 46 s (32 k-points, spin-polarised) on 4 vCPUs (Intel Xeon).", "r²SCAN single point, 3 runs (18 atoms): from 14 s (96 k-points, spin-polarised, light settings) to 28 s (240 k-points) on 16 vCPUs (Intel Xeon), summing to 58 s.", "r²SCAN relaxation, 2 runs (18 atoms, 4 steps): 22 s (240 k-points) and 29 s (147 k-points) on 16 vCPUs.", "r²SCAN single point with band energies (18 atoms, 147 k-points, bands at 111 k-points): 40 s on 16 vCPUs (Intel Xeon).", "r²SCAN single point with density of states (18 atoms, 81 k-points, 648-point k-mesh for the density of states): 31 s on 16 vCPUs (Intel Xeon).", "r²SCAN+SOC single point with density of states (18 atoms, 81 k-points, 648-point k-mesh for the density of states): 3.1 min on 16 vCPUs (Intel Xeon).", "Together these used 1.7 vCPU-hours."]}}